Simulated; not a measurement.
{"formula": "Nb3SbTe3", "space_group": "P6_3/m", "property": "band gap", "method": {"name": "HSE06, without phonons or spin–orbit coupling, but for the values that name the coupling", "program": "dft", "known_error": "In our tests HSE06 closed several narrow gaps, of up to 0.3 eV, and an optical one of 0.75 eV. A zero can also be false where the real crystal has a lower symmetry."}, "notes": ["The calculation keeps the crystal's symmetry, so it could miss a gap that needs orbitals or charges to order, or atoms to pair."], "values": {"band_gap_eV": 0.0, "band_gap_with_spin_orbit_eV": 0.0}, "structure": {"cell": {"a": 10.573, "c": 3.707}, "sites": [["Nb", "6h", 0.4925, 0.1105, 0.25], ["Sb", "2c", "1/3", "2/3", 0.25], ["Te", "6h", 0.3342, 0.2743, 0.25]], "relaxed_in": "r²SCAN+rVV10", "starting_structure": "a calculated one, made by putting other elements into a structure from the Materials Project or the Crystallography Open Database and relaxing it with the learned potential PET-OMat"}, "ground_state": {"method": "r²SCAN+rVV10", "program": "dft", "energy_above_hull_meV_per_atom": 8, "band_gap_eV": 0.0, "band_gap_with_spin_orbit_eV": 0.0, "magnetic_order": "none"}, "notes_on_the_results": {"notes": ["When HSE06 is made self-consistent with spin–orbit coupling, there is still no gap."]}, "run_times": {"this_property": ["HSE06 single point with band energies (14 atoms, 72 k-points, bands at 5 k-points): 4.8 min on 16 vCPUs (AMD EPYC).", "HSE06 single point (14 atoms, 72 k-points): 2.1 min on 16 vCPUs (AMD EPYC).", "r²SCAN+SOC single point with band energies (14 atoms, 144 k-points, with a search for the band edges over many further k-points): 55 s on 16 vCPUs (AMD EPYC).", "HSE06+SOC single point with band energies (14 atoms, 72 k-points, bands at 3 k-points): 12 min on 16 vCPUs (AMD EPYC).", "r²SCAN single point (14 atoms, 54 k-points): 10 s on 4 vCPUs (AMD EPYC).", "r²SCAN single point (14 atoms, 325 k-points): 10 s on 16 vCPUs (AMD EPYC).", "r²SCAN single point with band energies (14 atoms, 176 k-points, bands at 118 k-points): 13 s on 16 vCPUs (AMD EPYC).", "Together these used 5.5 vCPU-hours."]}}